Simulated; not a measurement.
{"formula": "Fe3P", "space_group": "I-4", "property": "relaxed structure and ground state", "method": {"name": "PBE0", "program": "dft", "in_general": "The crystal is relaxed with density functional theory in a plane-wave PAW code, using PBE0, a hybrid functional with a quarter of exact exchange, with spin. DFT starts from a learned potential's guess (PET-MAD or PET-OMat) where that lies near the starting structure, and from the starting structure too where the guess goes far. A few collinear magnetic orders are tried wherever a moment survives, and the relaxation keeps the starting symmetry unless such an order lowers it. All this is at 0 K, for perfectly ordered crystals, without zero-point energy, spin–orbit coupling, a Hubbard U or long-range dispersion forces. Here r²SCAN relaxes each crystal first and searches its magnetic orders. PBE0 then relaxes it again on a coarser k-mesh, and its energy is corrected to the usual mesh by the change that r²SCAN shows between the two. In HSE06, where we tested it, that leaves an error of about 2 meV per atom in an insulator, and up to 20 in a metal. Where both functionals give a crystal no moments and a gap of over 0.15 eV, and r²SCAN shows that the coarser mesh displaces its structure, that is corrected in the same way.", "caveats": ["In a magnetic alloy or element, PBE0 has several states of the d orbitals, and one of lower symmetry may lie below this one. In our tests in HSE06 one did in four of eight such metals, by 0.04 to 0.21 eV per atom."]}, "structure": {"cell": {"a": 9.202, "c": 4.767}, "sites": [["Fe", "8g", 0.045, 0.1417, 0.235], ["Fe", "8g", 0.0786, 0.6056, 0.0174], ["Fe", "8g", 0.1558, 0.7155, 0.4814], ["P", "8g", 0.057, 0.2085, 0.742]], "relaxed_in": "PBE0", "starting_structure": "a calculated one from the Materials Project", "before_relaxation": {"space_group": "I-4", "cell": {"a": 9.099, "c": 4.389}, "sites": [["Fe", "8g", 0.0269, 0.1384, 0.2481], ["Fe", "8g", 0.0817, 0.6032, 0.0112], ["Fe", "8g", 0.1709, 0.717, 0.4893], ["P", "8g", 0.0425, 0.2062, 0.7467]]}}, "values": {"volume_Å3_per_atom": 12.61, "density_g_per_cm3": 6.53, "formation_energy_eV_per_atom": -0.258, "band_gap_eV": 0.0, "magnetic_order": "ferromagnetic", "net_spin_moment_μB_per_formula_unit": 8.95, "largest_atomic_spin_moment_μB": 3.16}, "notes_on_the_results": {"notes": ["Relaxed Fe₃P: space group I-4, 16 atoms in the primitive cell, 12.61 Å³ per atom, 6.53 g/cm³", "Neighbours: Fe1 has 4 P at 2.37 to 2.50 Å and 8 Fe at 2.55 to 2.96 Å. Fe2 has 2 P at 2.36 and 2.49 Å and 10 Fe at 2.42 to 2.95 Å. Fe3 has 3 P (1 at 2.33, 1 at 2.40 and 1 at 2.42 Å) and 10 Fe at 2.53 to 3.01 Å. P has 9 Fe at 2.33 to 2.50 Å.", "Formation energy: −0.258 eV per atom, from ferromagnetic bcc Fe (space group Im-3m) and black P (space group Cmce; measured enthalpies usually start from red P or else from white P, which lies higher).", "Magnetism: ferromagnetic, with a net moment of 8.95 μB per formula unit (μ₀M = 2.067 T). The moments within atomic spheres, whose radii are about 0.4 of each atom's shortest bond and so grow with it, are Fe1 3.13, Fe2 3.16, Fe3 3.02 μB. This order is the lowest that a search in r²SCAN found from 18 collinear starts. In r²SCAN itself, the best order with opposed spins lies 49 meV per Fe above parallel spins.", "A second start, with a U on the open shells, didn't converge in at least one of the states that were compared. So a lower state may have been missed, which can lie 0.2 eV per atom below this one. In a magnetic alloy or element, PBE0 has several states of the d orbitals, and one of lower symmetry may lie below this one. In our tests in HSE06 one did in four of eight such metals, by 0.04 to 0.21 eV per atom.", "PBE0 began from the starting structure, and ran on a coarser k-mesh. Its energy is corrected to the usual mesh by the change that r²SCAN shows between the two, which in a metal leaves it uncertain by 5 to 20 meV per atom.", "r²SCAN had relaxed the crystal to 11.36 Å³ per atom.", "The first relaxation, in r²SCAN, ended with no gap, so PBE0 was also started from the starting structure. That start ended 27 meV per atom lower. The second one's result is given.", "Band gap (PBE0): none, so it is a metal. The run keeps the crystal's symmetry, so it would miss a gap that needs orbitals or charges to order."]}, "run_times": {"this_calculation": ["r²SCAN single point, 22 runs: from 10 s (16 atoms, 180 k-points, light settings) to 1.9 min (32 atoms, 90 k-points, spin-polarised, light settings) on 4 vCPUs, summing to 15 min.", "r²SCAN single point, 34 runs (spin-polarised): from 10 s (16 atoms, 180 k-points, light settings) to 79 s (32 atoms, 252 k-points) on 16 vCPUs, summing to 16 min.", "r²SCAN relaxation, 2 runs (spin-polarised): 7 s (16 atoms, 320 k-points, 11 steps) and 7 s (32 atoms, 108 k-points, 10 steps) on one H100 GPU.", "r²SCAN relaxation, 2 runs (32 atoms, spin-polarised): 33 s (96 k-points, 2 steps) and 49 s (108 k-points, 8 steps) on 16 vCPUs (AMD EPYC).", "PBE0 single point, 6 runs (spin-polarised): from 13 min (16 atoms, 96 k-points) to 1.8 h (32 atoms, 48 k-points) on 32 vCPUs, summing to 5.2 h.", "PBE0 relaxation, 2 runs (32 atoms, 48 k-points, spin-polarised): 17 min (9 steps) and 19 min (13 steps) on 32 vCPUs.", "PBE0 relaxation, 3 runs (16 atoms, spin-polarised): from 19 min (81 k-points, 6 steps) to 90 min (96 k-points, 9 steps) on 32 vCPUs (AMD EPYC), summing to 3.3 h.", "PBE0 single point, with its SCF unconverged, 4 runs (spin-polarised): from 68 s (16 atoms, 96 k-points) to 14 min (32 atoms, 48 k-points) on 32 vCPUs, summing to 23 min.", "Together these used 309 vCPU-hours and 15 s of an H100."]}}